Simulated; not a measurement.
{"formula": "ScAu2Ga", "space_group": "P6_3/mmc", "property": "optical response and colour of a metal", "method": {"name": "r²SCAN", "program": "dft", "known_error": "In our tests on 21 metals, its reflectance near 633 nm missed the measured one by 4 percentage points in the median, but by 19 to 28 in copper, TiN and AuAl₂, and in an earlier test by 38 in VN."}, "notes": ["The spectrum is that of independent particles, without local fields or spin–orbit coupling. The free electrons' damping isn't calculated, but taken as 0.1 eV. The transitions between bands are smeared by 0.1 eV, and their lifetimes, which would smooth peaks and dips, are left out.", "A reflectance is a flat surface's at normal incidence, and the colour is that of its mirror reflection in daylight. They and ε are means over polarisations. The film is free-standing and has that mean ε, and the sunlight is AM1.5G. The sphere is far smaller than the wavelength, and a value for a range is a mean over photon energy. The dip is the lowest clear local minimum from 390 to 750 nm, and its place is only rough.", "r²SCAN puts the filled d bands of Au too high, so any transitions from them begin too low, in a true metal by some tenths of an eV.", "The lowest plasmon is taken as the first energy at which ε₁ rises through zero with an ε₂ under 2, or under 5 if that zero is sharp. The strongest peak of energy loss can lie far higher. Over 8 eV ε₁ often grazes zero, so the plasmon can be many eV wide, and another zero could have counted. Its energy hasn't been tested against measurement."], "values": {"unscreened_plasma_energy_of_free_electrons_eV": 4.41, "least_unscreened_plasma_energy_over_polarisations_eV": 3.22, "polarisation_of_plasmon_and_onset": "across c", "lowest_plasmon_eV": 12.21, "interband_onset_eV": null, "reflectance_percent": {"450 nm": 50, "550 nm": 43, "633 nm": 45, "650 nm": 46}, "permittivity_at_633_nm": {"ε1": 1.5, "ε2": 13}, "dip_in_reflectance": {"wavelength_nm": 580, "reflectance_percent": 43}, "interband_ε2": {"0.5 eV": 19, "0.75 eV": 38, "1 eV": 42, "1.25 eV": 26, "1.5 eV": 16, "2 eV": 13, "3 eV": 14, "5 eV": 8.7}, "colour_CIELAB": {"L*": 72, "a*": 2, "b*": -6, "C*": 6}, "sunlight_absorbed_by_an_opaque_piece_percent": 44, "daylight_through_a_10_nm_film_percent": 31, "width_of_hyperbolic_range_eV": 0.0, "absorption_of_a_small_sphere_in_water_um2_per_um3": {"400 to 700 nm": 15, "700 to 1350 nm": 6.4}, "mean_interband_ε2_from_800_to_2500_nm": 31}, "structure": {"cell": {"a": 4.434, "c": 8.66}, "sites": [["Sc", "2c", "1/3", "2/3", 0.25], ["Au", "4f", "1/3", "2/3", 0.589], ["Ga", "2a", 0, 0, 0]], "relaxed_in": "r²SCAN", "starting_structure": "a calculated one from the Alexandria database"}, "ground_state": {"method": "r²SCAN", "program": "dft", "energy_above_hull_meV_per_atom": 37, "magnetic_order": "none"}, "notes_on_the_results": {"notes": ["The free electrons' plasma energy is 4.41 eV (4.9 across c and 3.2 along c). The plasmon is given for light polarised across c, where the crystal conducts best. That polarisation's ε₁ first rises through zero at 1.91 eV, but with an ε₂ of 12 that is too damped to count as a plasmon. The lowest zero that is sharp, or has little loss, is the plasmon at 12.21 eV.", "Up to 8 eV, the mean ε₂ of the transitions between bands has local peaks of 46 at 0.9 eV and 18 at 2.6 eV. For light polarised across c, the ε₂ of the transitions between bands is already over 1 at 0.3 eV, the lowest energy that is looked at, so no onset is given. A clear window, in which it stays under 1 just above the plasmon, is looked for only where the plasmon lies under 5 eV.", "At 633 nm, depending on the polarisation, it reflects 43% across c and 48% along c, a contrast of 4 points by the unrounded values.", "The absorption of a small sphere of it in water has no strong, clear peak between 0.5 and 5 eV, but rises to 52 μm² per μm³ by 5 eV. The sphere's plasmon needs ε₁ near −3.5 and a small ε₂.", "From 0.55 eV to 1.42 eV, ε₁ is negative for one polarisation and positive for another, and that is the widest of several such stretches. But to count as hyperbolic it has to be larger in size than ε₂ in both, and no such range is 0.05 eV wide. Within that stretch it comes nearest at 1.02 eV, where ε is −24 + 47i across c and 17 + 34i along c."]}, "run_times": {"this_property": ["r²SCAN single point with independent-particle optics (8 atoms, 500 k-points, 118 bands, k·p interpolation between the k-points): 1.8 min on 4 vCPUs (Intel Xeon)."]}}